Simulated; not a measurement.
{"formula": "Tl2ZrSeS2", "space_group": "P2_1/m", "property": "band gap", "method": {"name": "HSE06, without phonons or spin–orbit coupling, but for the values that name the coupling", "program": "dft", "known_error": "In our tests on 150 semiconductors to which it gave 1 to 4 eV, HSE06 missed the measured gap by 0.3 eV on average, and was up to about 1 eV too narrow in ionic ones."}, "notes": ["The change that spin–orbit coupling makes to the gap is from HSE06 made self-consistent with it.", "Coordinates of k are in the reciprocal axes of the conventional cell."], "structure": {"cell": {"a": 7.915, "b": 3.795, "c": 10.519, "beta": 97.72}, "sites": [["Tl", "2e", 0.0673, 0.25, 0.1526], ["Tl", "2e", 0.74, 0.25, 0.5029], ["Zr", "2e", 0.4185, 0.25, 0.8396], ["Se", "2e", 0.1259, 0.25, 0.6882], ["S", "2e", 0.4509, 0.25, 0.2786], ["S", "2e", 0.6876, 0.25, 0.0179]], "relaxed_in": "r²SCAN+rVV10", "starting_structure": "a calculated one, made by putting other elements into a structure from the Materials Project or the Crystallography Open Database and relaxing it with the learned potential PET-OMat"}, "values": {"band_gap_eV": 1.19, "gap_type": "direct", "valence_top_at": "zone-boundary point k = (0.5, 0, −0.5)", "conduction_bottom_at": "zone-boundary point k = (0.5, 0, −0.5)", "least_direct_gap_eV": 1.19, "band_gap_with_spin_orbit_eV": 1.16, "least_direct_gap_with_spin_orbit_eV": 1.16}, "ground_state": {"method": "r²SCAN+rVV10", "program": "dft", "energy_above_hull_meV_per_atom": 0, "band_gap_eV": 0.82, "band_gap_with_spin_orbit_eV": 0.8, "magnetic_order": "none"}, "notes_on_the_results": {"notes": ["The conduction bands are as low at a point near k = (0.26, 0, 0.35), to within 0.01 eV."]}, "run_times": {"this_property": ["HSE06 single point with band energies, 2 runs (12 atoms): 12 s (18 k-points, bands at 3 k-points) and 51 s (70 k-points, bands at 8 k-points) on 16 vCPUs.", "HSE06+SOC single point with band energies (12 atoms, 18 k-points, bands at 3 k-points): 3.1 min on 16 vCPUs (Intel Xeon).", "Together these used 67 vCPU-minutes."]}}